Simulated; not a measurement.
{"formula": "ScAsS3", "space_group": "Pnma", "property": "band gap", "method": {"name": "HSE06, without phonons or spin–orbit coupling, but for the values that name the coupling", "program": "dft", "known_error": "In our tests on 150 semiconductors to which it gave 1 to 4 eV, HSE06 missed the measured gap by 0.3 eV on average, and was up to about 1 eV too narrow in ionic ones."}, "notes": ["Coordinates of k are in the reciprocal axes of the conventional cell."], "values": {"band_gap_eV": 1.59, "gap_type": "indirect", "valence_top_at": "zone-boundary point k = (0, 0, 0.5)", "conduction_bottom_at": "Γ", "least_direct_gap_eV": 1.63, "least_direct_gap_at": "zone-boundary point k = (0, 0, 0.5)", "band_gap_with_spin_orbit_eV": 1.58}, "structure": {"cell": {"a": 9.532, "b": 3.614, "c": 12.888}, "sites": [["Sc", "4c", 0.1503, 0.25, 0.0364], ["As", "4c", 0.0607, 0.25, 0.639], ["S", "4c", 0.1624, 0.25, 0.478], ["S", "4c", 0.304, 0.25, 0.2062], ["S", "4c", 0.4926, 0.25, 0.6183]], "relaxed_in": "r²SCAN+rVV10", "starting_structure": "a calculated one from the Alexandria database"}, "ground_state": {"method": "r²SCAN+rVV10", "program": "dft", "energy_above_hull_meV_per_atom": 48, "band_gap_eV": 1.04, "magnetic_order": "none"}, "notes_on_the_results": {"notes": ["At their nearest, the two edges' k-points lie 0.24 Å⁻¹ apart.", "The gap with spin–orbit coupling is HSE06's, less the 0.01 eV that the coupling takes from the gap in r²SCAN on this structure."]}, "run_times": {"this_property": ["HSE06 single point with band energies (20 atoms, 48 k-points, bands at 2 k-points): 2.6 min on 32 vCPUs (Intel Xeon).", "r²SCAN single point, 2 runs (20 atoms): 9 s (20 k-points) and 23 s (84 k-points) on 4 vCPUs (AMD EPYC).", "r²SCAN single point with band energies (20 atoms, 20 k-points, bands at 66 k-points): 12 s on 16 vCPUs (AMD EPYC).", "r²SCAN single point with band energies, 4 runs (20 atoms, 20 k-points): from 13 s (bands at 5 k-points) to 18 s (bands at 17 k-points) on 4 vCPUs (AMD EPYC), summing to 60 s.", "r²SCAN+SOC single point with band energies (20 atoms, 20 k-points, with a search for the band edges): 5.7 min on 16 vCPUs (AMD EPYC).", "Together these used 3.1 vCPU-hours.", "Of these, the runs added for a study of the band edges with spin–orbit coupling used 1.7 vCPU-hours."]}}